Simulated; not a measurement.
{"formula": "Rh4CuGa3", "space_group": "Pmmm", "property": "plasma frequency and Fermi velocity", "method": {"name": "r²SCAN", "program": "The DFT code and BoltzTraP2 26.3.1", "known_error": "In our tests on 28 metals, its plasma frequencies missed the measured ones by 13% in the median and were mostly too high, most of all in the magnets Fe and FeSn, at 1.7 and 2.6 times the measured."}, "notes": ["BoltzTraP2 interpolated the bands from 815 irreducible k-points. The sums over the Fermi surface are at 300 K, without spin–orbit coupling. The plasma frequency is Drude's, unscreened. All electrons are taken to have one mean free path λ, which isn't calculated. Correlations that make electrons heavier are left out."], "structure": {"cell": {"a": 2.987, "b": 4.218, "c": 8.434}, "sites": [["Rh", "1a", 0, 0, 0], ["Rh", "1c", 0, 0, 0.5], ["Rh", "2r", 0, 0.5, 0.2561], ["Cu", "1f", 0.5, 0.5, 0], ["Ga", "1h", 0.5, 0.5, 0.5], ["Ga", "2s", 0.5, 0, 0.2416]], "relaxed_in": "r²SCAN", "starting_structure": "a calculated one from the Alexandria database"}, "values": {"plasma_frequency_eV": 4.28, "rms_fermi_velocity_1e5_m_per_s": 4.59, "resistivity_times_mean_free_path_1e-16_ohm_m2": 13.7, "lowest_plasma_frequency_eV": 4.12, "highest_plasma_frequency_eV": 4.58, "resistivity_times_mean_free_path_along_best_axis_1e-16_ohm_m2": 11.6, "resistivity_times_mean_free_path_along_worst_axis_1e-16_ohm_m2": 16.9}, "ground_state": {"method": "r²SCAN", "program": "dft", "energy_above_hull_meV_per_atom": 24, "magnetic_order": "none"}, "notes_on_the_results": {"notes": ["The plasma frequency is 4.58 eV along a, 4.13 along b and 4.12 along c, with a root mean square of 4.28. On their own k-mesh, these sums have 0.44 states per eV and atom at the Fermi level.", "The resistivity times λ is 11.6 × 10⁻¹⁶ Ω m² along a, 13.6 along b and 16.9 along c, with a harmonic mean of 13.7.", "The remaining notes are on the crystal's structure and ground state.", "The crystal lies 24 meV per atom above another structure of this formula, one built by analogy with a form of ErRh₄Ga₃, in space group R-3m."]}, "run_times": {"this_property": ["r²SCAN single point with band energies (8 atoms, 420 k-points, bands at 130 k-points): 23 s on 4 vCPUs (AMD EPYC).", "r²SCAN single point with band energies, 4 runs (8 atoms, 420 k-points): from 9 s (bands at 336 k-points) to 20 s (bands at 815 k-points) on 16 vCPUs (AMD EPYC), summing to 51 s.", "BoltzTraP2, band interpolation and Boltzmann transport, 3 runs (8 atoms, 7 bands): from 7 s (130 irreducible k-points) to 11 s (815 irreducible k-points) on 4 vCPUs (AMD EPYC), summing to 26 s.", "Together these used 17 vCPU-minutes."]}}